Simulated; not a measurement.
{"formula": "CaMn2Cl6", "space_group": "C2/m", "property": "magnetic ordering temperature, exchange couplings and magnons", "method": {"name": "r²SCAN+U+rVV10 (U = 1.7 eV on Mn) fit to collinear orders' energies, with a classical Monte Carlo", "program": "The DFT code and UppASD 6.0.2", "known_error": "On oxides and fluorides with a U it was mostly too low, and came within a quarter of the measured ordering temperature for 7 of 9 in our first test but only 1 of 11 in a second, where it gave 0.1 to 2 times the measured one, and it was far too high for a ferromagnetic iodide."}, "notes": ["These values belong to the calculated collinear order, which may well not be the real one, and another order would have others.", "The couplings are from the energies of collinear orders, with the relaxed crystal held. 25 runs were made, in cells of up to 36 atoms. The k-meshes have 12 to 24 points.", "The model leaves out anisotropy, which can hold a collinear order against a small gain.", "The Curie–Weiss temperature is much rougher than an ordering temperature, and can have the wrong sign where couplings compete.", "A coupling's neighbours are the number of such pairs that an atom of its first site has, on average.", "With the same couplings, quantum spins S would have mean-field and Curie–Weiss temperatures (S + 1)/S times as large as these classical ones.", "With a U the couplings and magnons may still be too strong. Classical spins order too low, which can hide that in the temperature.", "The remaining notes are on the crystal's structure and ground state.", "In our tests on five chlorides and bromides, the gap in r²SCAN with a U was up to 1.5 eV too narrow.", "r²SCAN+U+rVV10 can choose the wrong magnetic order, or give one to a crystal that really has none."], "caution": "Some of these results are doubtful; see the notes after them.", "values": {"curie_temperature_K": null, "mean_field_temperature_K": null, "curie_weiss_temperature_K": 14, "model_keeps_the_order": false, "magnon_bandwidth_meV": null, "mean_spins_with_what_they_induce_μB": {"Mn": 5.0}, "chief_couplings": [{"pair": "Mn–Mn", "distance_Å": 3.72, "neighbours": 1, "J_meV": 1.14}, {"pair": "Mn–Mn", "distance_Å": 3.72, "neighbours": 1, "J_meV": 0.99}, {"pair": "Mn–Mn", "distance_Å": 3.84, "neighbours": 2, "J_meV": 1.0}, {"pair": "Mn–Mn", "distance_Å": 6.57, "neighbours": 1, "J_meV": -0.15}, {"pair": "Mn–Mn", "distance_Å": 7.41, "neighbours": 1, "J_meV": -0.25}]}, "structure": {"cell": {"a": 19.034, "b": 3.836, "c": 5.97, "beta": 89.86}, "sites": [["Ca", "2a", 0, 0, 0], ["Mn", "4i", 0.3337, 0, 0.5013], ["Cl", "4i", 0.1172, 0, 0.2647], ["Cl", "4i", 0.2209, 0, 0.7278], ["Cl", "4i", 0.442, 0, 0.2553]], "relaxed_in": "r²SCAN+U+rVV10 (U = 1.7 eV on Mn)", "starting_structure": "a calculated one from the Alexandria database"}, "ground_state": {"method": "r²SCAN+U+rVV10", "program": "dft", "energy_above_hull_meV_per_atom": 20, "magnetic_order": "ferromagnetic", "kind_of_order_is_decided_in_this_method": false}, "notes_on_the_results": {"notes": ["They are fitted to E = −Σ J e·e over pairs of unit vectors, so a positive J favours parallel spins. There are 15 couplings, out to 7.4 Å, which take in those of longer bonds. Of the couplings, 10 are too small to tell from none, and taken as none. The fit misses the energies by 0.11 meV per spin, where those energies span 3.4 meV per spin. With only 7 of the couplings it misses by 0.17, so the others may be standing in for something else, and the results are rough.", "All of one atom's couplings add up to: Mn +3.73 meV.", "Cooled in UppASD, the model ends in a spiral or canted state, 0.25 meV per spin below this order. That gain is 12.0% of the cooled state's energy. In that state the Mn–Mn pairs at 7.41 Å that are parallel in this order have a mean cosine of −1.00.", "In a classical Monte Carlo (UppASD) the cooled state orders at 4.9 K, against 16 K in mean field. Since that state isn't the collinear order that was calculated, neither of its temperatures is given as a value. In one direction its order has next to no stiffness, since its layers or chains are hardly coupled or since couplings cancel, and a lone layer or chain of such spins never quite orders. So the Monte Carlo's figure is only an estimate: the temperature at which the order spreads across the finite sample that was simulated, or across one of its layers. Whether and where the real crystal orders would depend on its anisotropy and on quantum fluctuations, which are left out.", "The remaining notes are on the crystal's structure and ground state.", "The crystal's relaxation moved far from the starting structure.", "The magnetic order is undecided, since an order that lay near or below parallel spins in rougher runs has no final run on this structure."]}, "run_times": {"this_property": ["r²SCAN+U+rVV10 single point, 25 runs (spin-polarised): from 7 s to 33 s (both of those: 36 atoms, 12 k-points) on 16 vCPUs, summing to 7.7 min.", "UppASD, classical Heisenberg Monte Carlo temperature scan with the model's ground state (4 spins and 12 couplings per cell, supercells of some thousands of spins): 67 s on 16 vCPUs (Intel Xeon).", "Together these used 2.3 vCPU-hours."]}}